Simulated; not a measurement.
{"formula": "La2AgAu4Ge3", "space_group": "P-4m2", "property": "relaxed structure and formation energy", "method": {"name": "r²SCAN", "program": "our DFT code", "known_error": "On alloys and other crystals with few anions or none in our tests, it missed measured formation enthalpies by 0.05 eV per atom and volumes by 1.5% on average. Its competing phases and elements may have used any of our builds. Put on one zero, their energies agreed within 0.13 meV per atom in nine of ten, but about one magnetic run in fifty ended in another state."}, "notes": ["A learned potential took the relaxation's first steps, and DFT finished it. No distortion of lower symmetry was looked for, except any that an order of spins or orbitals brings, so the crystal may be unstable against one.", "The values with spin–orbit coupling rest on a further run, with no atom moved. All the others leave it out. In our tests on six compounds, our DFT code and VASP differed by 0.01 eV per atom on average in the coupling's effect on the formation energy.", "The hull is built from a list of measured and predicted phases of these elements, in the same method. Most of those were relaxed by a learned potential and then loosely by DFT, which in a few left the potential's cell as it was.", "In our tests the cohesive energies of 22 transition metals missed by 0.4 eV per atom on average, and a compound carries its elements' errors in proportion.", "The states at the Fermi level are averaged over about 0.1 eV.", "A label such as Au1 counts that element's sites, in the structure's order.", "The formation energy is relative to double hcp La, fcc Ag, fcc Au and diamond Ge.", "Our list of phases has no other structure of this formula, so none was compared."], "values": {"formation_energy_eV_per_atom": -0.601, "energy_above_hull_meV_per_atom": 35, "cohesive_energy_eV_per_atom": 4.21, "band_gap_eV": 0.0, "states_at_fermi_level_per_eV_per_atom": 0.48, "unenhanced_sommerfeld_coefficient_mJ_per_K2_per_mol_of_atoms": 1.14, "density_g_per_cm3": 10.83, "volume_Å3_per_atom": 21.33, "magnetic_order": "none", "formation_energy_with_spin_orbit_eV_per_atom": -0.62, "band_gap_with_spin_orbit_eV": 0.0, "states_at_fermi_level_with_spin_orbit_per_eV_per_atom": 0.48, "dimensions_of_bonding": 3, "is_polar": false, "nearest_neighbours_Å": {"Au–Ge": 2.47, "Ag–Au": 2.67, "La–Ge": 3.38}, "neighbours": {"La": "6 Ge (4 at 3.38 and 2 at 3.54 Å), 8 Au (4 at 3.41 and 4 at 3.42 Å) and 2 Ag at 3.54 Å [1 more Ge at 3.96 Å]", "Ag": "4 Au at 2.67 Å, 4 Ge at 3.17 Å and 4 La at 3.54 Å [distorted cuboctahedron]", "Au1 and Au2": "4 Ge at 2.64 Å, 4 Au at 3.17 Å and 4 La at 3.41 Å", "Au3": "3 Ge (1 at 2.47 and 2 at 2.67 Å), 2 Ag at 2.67 Å and 4 La at 3.42 Å", "Ge1": "4 Au at 2.67 Å, 4 Ag at 3.17 Å and 4 La at 3.54 Å [distorted cuboctahedron]", "Ge2": "5 Au (1 at 2.47 and 4 at 2.64 Å) and 4 La at 3.38 Å [1 more La at 3.96 Å]"}, "lowest_mixture_of_other_formulas": [{"formula": "LaAu2Ge2", "space_group": "I4/mmm", "share_of_atoms": 0.433, "formation_energy_eV_per_atom": -0.643, "structure_is_by_analogy": true}, {"formula": "La3Au4Ge4", "space_group": "C2/m", "share_of_atoms": 0.349, "formation_energy_eV_per_atom": -0.829, "structure_is_from": "Alexandria"}, {"formula": "Ag3Au", "space_group": "Pm-3m", "share_of_atoms": 0.133, "formation_energy_eV_per_atom": -0.059, "structure_is_from": "the Materials Project"}, {"formula": "La14Au51", "space_group": "P-6", "share_of_atoms": 0.085, "formation_energy_eV_per_atom": -0.712, "structure_is_from": "the Materials Project"}], "energy_above_that_mixture_meV_per_atom": 35}, "structure": {"cell": {"a": 4.483, "c": 10.614}, "sites": [["La", "2g", 0, 0.5, 0.2576], ["Ag", "1a", 0, 0, 0], ["Au", "1c", 0.5, 0.5, 0.5], ["Au", "1d", 0, 0, 0.5], ["Au", "2g", 0, 0.5, 0.8642], ["Ge", "1b", 0.5, 0.5, 0], ["Ge", "2g", 0, 0.5, 0.631]], "relaxed_in": "r²SCAN", "before_relaxation": {"source": "a calculated one from the Alexandria database", "space_group": "P-4m2", "cell": {"a": 4.499, "c": 10.803}, "sites": [["La", "2g", 0, 0.5, 0.2569], ["Ag", "1a", 0, 0, 0], ["Au", "1c", 0.5, 0.5, 0.5], ["Au", "1d", 0, 0, 0.5], ["Au", "2g", 0, 0.5, 0.8613], ["Ge", "1b", 0.5, 0.5, 0], ["Ge", "2g", 0, 0.5, 0.6307]]}}, "notes_on_the_results": {"notes": ["No lower state came from starting with parallel or opposed spins."]}, "run_times": {"relaxation_and_ground_state": ["The learned potential PET-MAD, first guess at the structure, which DFT may not use (10 atoms): 16 s on 4 vCPUs (AMD EPYC).", "Our DFT code, r²SCAN single point, 9 runs: from 23 s (10 atoms, 144 k-points, light settings) to 2.1 min (20 atoms, 72 k-points, spin-polarised, light settings) on 4 vCPUs (Intel Xeon), summing to 8.9 min.", "Our DFT code, r²SCAN single point, 2 runs (20 atoms, 72 k-points, spin-polarised, light settings): 19 to 41 s each on 16 vCPUs.", "Our DFT code, r²SCAN relaxation (10 atoms, 196 k-points, 5 steps): 15 s on 16 vCPUs (AMD EPYC).", "Our DFT code, r²SCAN single point with band energies (10 atoms, 216 k-points, bands at 121 k-points): 15 s on 16 vCPUs (AMD EPYC).", "Our DFT code, r²SCAN single point with density of states (10 atoms, 147 k-points, 1,176-point k-mesh for the density of states): 10 s on 16 vCPUs (AMD EPYC).", "Our DFT code, r²SCAN+SOC single point with density of states (10 atoms, 147 k-points, 1,176-point k-mesh for the density of states): 48 s on 16 vCPUs (AMD EPYC).", "Together these used 76 vCPU-minutes."]}}